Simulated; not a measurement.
{"formula": "Li5In4", "space_group": "P-3m1", "property": "surface energy and work function", "of": {"face": "(0 0 0 1)", "termination": "Li, with In at 1.05 Å beneath it as cut"}, "method": {"name": "r²SCAN on a slab", "program": "dft", "known_error": "In our r²SCAN tests, work functions were 0.2 eV too low on average and up to 0.7 (37 faces of 16 crystals), and five elements' mean surface energies within 21% of measurement; compounds' are untested."}, "notes": ["The surface stress is rough: in our test on one face of a metal, it went from 0.8 to 1.9 N/m with the mesh and the thickness.", "The cut breaks 40.7 Li–In (3.00 to 3.35 Å), 15.3 Li–Li (2.88 Å) and 5.1 In–In (2.96 Å) bonds per nm², for the two new faces together.", "The slab is bare and stoichiometric. A learned potential (PET-OMat) chose its cut and starting positions, from which r²SCAN relaxed it. A reconstruction may have been missed, and no other thickness was tried."], "structure": {"cell": {"a": 4.765, "c": 8.831}, "sites": [["Li", "1a", 0, 0, 0], ["Li", "2d", "1/3", "2/3", 0.1202], ["Li", "2d", "1/3", "2/3", 0.4514], ["In", "2c", 0, 0, 0.3321], ["In", "2d", "1/3", "2/3", 0.7915]], "relaxed_in": "r²SCAN", "starting_structure": "a calculated one from the Materials Project", "slab": {"atoms": 18, "thickness_A": 17.7, "surface_cell": {"a": 4.77, "b": 4.77, "gamma": 120.0}}}, "values": {"surface_energy_J_per_m2": 0.58, "work_function_eV": 2.88, "tensile_surface_stress_averaged_over_directions_N_per_m": 0.3, "outer_atoms_move_out_from_slab_middle_A": {"Li": -0.12}}, "ground_state": {"method": "r²SCAN", "program": "dft", "energy_above_hull_meV_per_atom": 0, "magnetic_order": "none"}, "notes_on_the_results": {"notes": ["Another cut of this face gives 0.61 J/m²."]}, "run_times": {"this_property": ["The learned potential PET-OMat, first guess at the structure, which DFT may not use (9 atoms): 9 s on 4 vCPUs (Intel Xeon).", "The learned potential PET-OMat, screening and relaxations of candidate slabs, 3 runs (at most 112 atoms): from 49 s (1 face) to 3.6 min (15 faces) on 16 vCPUs (AMD EPYC), summing to 5.3 min.", "r²SCAN relaxation in a fixed cell, 4 runs (cell with vacuum): from 8 s (18 atoms, 64 k-points, 4 steps) to 38 s (27 atoms, 32 k-points, 5 steps) on 16 vCPUs (Intel Xeon), summing to 1.9 min.", "r²SCAN single point, 8 runs: from 6 s (18 atoms, 144 k-points, cell with vacuum) to 45 s (36 atoms, 84 k-points, cell with vacuum) on 16 vCPUs, summing to 3.5 min.", "Together these used 2.9 vCPU-hours.", "These runs were for 4 cuts of its faces together."]}}